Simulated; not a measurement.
{"formula": "BaYFe4O7", "space_group": "P2_1", "property": "effective masses", "method": {"name": "r²SCAN+U without spin–orbit coupling or phonons, as the bare bands' conductivity masses, averaged over each edge's carriers at 300 K", "program": "The DFT code and BoltzTraP2 26.3.1"}, "notes": ["A carrier's mass is the harmonic mean over directions.", "The distance to the next band is the least at one k-point, among the states within 0.1 eV of the edge.", "A density-of-states mass is that of one band with both spins which would hold as many carriers.", "The moments are held in their order, which a real crystal may have lost at 300 K. Another order, even of nearly the same energy, can halve or double a heavy mass.", "Values are capped at 50 mₑ. A heavier mass is only rough, and the interpolation's noise can make it far too light.", "These masses can depend strongly on the U, and with the same U two codes differed by a quarter in one of our tests. Real carriers in such a crystal may hop as small polarons, which are left out.", "Coordinates of k are in the reciprocal axes of the conventional cell.", "The remaining notes are on the crystal's structure and ground state.", "In our tests on oxides, the gap in r²SCAN with a U missed measured ones by 0.5 eV on average, and was about as often too wide as too narrow.", "r²SCAN+U can choose the wrong magnetic order, or give one to a crystal that really has none.", "With a U, an order of the d orbitals can distort a crystal far more than it really does."], "caution": "Some of these results are doubtful; see the notes after them.", "structure": {"cell": {"a": 6.266, "b": 9.175, "c": 6.293, "beta": 91}, "sites": [["Ba", "2a", 0.231, 0, 0.2657], ["Y", "2a", 0.2461, 0.2522, 0.7521], ["Fe", "2a", 0.0088, 0.8739, 0.768], ["Fe", "2a", 0.2433, 0.6263, 0.4941], ["Fe", "2a", 0.2835, 0.63, 0.9729], ["Fe", "2a", 0.4971, 0.87, 0.7302], ["O", "2a", 0.029, 0.2422, 0.4579], ["O", "2a", 0.0482, 0.7785, 0.0344], ["O", "2a", 0.219, 0.4961, 0.74], ["O", "2a", 0.2377, 0.495, 0.2322], ["O", "2a", 0.2441, 1, 0.7195], ["O", "2a", 0.4381, 0.2194, 0.0564], ["O", "2a", 0.4573, 0.776, 0.4374]], "relaxed_in": "r²SCAN+U (U = 2.5 eV on Fe)", "starting_structure": "a calculated one from the Materials Project"}, "values": {"electron_mass_mₑ": 20, "electron_masses_by_direction_mₑ": {"along b": 9.8, "at 29° from c": 39, "at 29° from the normal to the bc plane": "over 50"}, "electron_density_of_states_mass_mₑ": 13, "effective_density_of_conduction_states_at_300_K_per_cm3": 1.2e+21, "conduction_bottom_at": "zone-boundary point k = (0.5, 0, −0.5)", "distance_to_the_next_conduction_band_of_its_spin_eV": 0.0, "distance_to_the_conduction_bottom_of_the_other_spin_eV": 0.2, "hole_mass_mₑ": 33, "hole_masses_by_direction_mₑ": {"along b": 18, "at 9° from a": 39, "at 9° from the normal to the ab plane": "over 50"}, "hole_density_of_states_mass_mₑ": 14, "effective_density_of_valence_states_at_300_K_per_cm3": 1.4e+21, "valence_top_at": "near k = (0.4, 0, 0.27)", "distance_to_the_next_valence_band_of_its_spin_eV": 0.0, "distance_to_the_valence_top_of_the_other_spin_eV": 0.08}, "ground_state": {"method": "r²SCAN+U", "program": "dft", "energy_above_hull_meV_per_atom": 39, "magnetic_order": "ferrimagnetic"}, "notes_on_the_results": {"notes": ["Electrons, whose edge lies at the zone-boundary point k = (0.5, 0, −0.5): 9.76 mₑ along b, 38.7 at 29° from c and 53 at 29° from the normal to the bc plane, with a harmonic mean of 20.4. Their density-of-states mass, that of one band with both spins which would hold as many carriers as all their valleys do, is 12.8 mₑ. At the edge's own wavevector, the next band of its spin lies 0.04 eV higher. Among the states within 0.1 eV of the edge, that vertical distance falls to zero. The other spin's edge lies about 0.20 eV higher.", "Holes, whose edge lies at a point near k = (0.4, 0, 0.27): 17.6 mₑ along b, 38.8 at 9° from a and 100 at 9° from the normal to the ab plane, with a harmonic mean of 32.5. Their density-of-states mass, that of one band with both spins which would hold as many carriers as all their valleys do, is 14.3 mₑ. At the edge's own wavevector, the next band of its spin lies 0.09 eV lower. Among the states within 0.1 eV of the edge, that vertical distance falls to zero. The other spin's edge lies about 0.08 eV lower.", "HSE06 puts the conduction bottom at zone-boundary point k = (0.5, 0, 0), so the electrons' masses may differ from these.", "The remaining notes are on the crystal's structure and ground state.", "The crystal's relaxation began in space group F-43m with 13 atoms in the primitive cell, and didn't keep that symmetry.", "The lowest calculated mixture of competing phases rests on the fitted energy of Fe, with which that metal's compounds are usually off by 0.1 eV for each of its atoms, and seldom by over 0.3. Alloys and other metal-rich compounds of Fe are left out in r²SCAN+U, and one of them might lower the mixture."], "on_the_method": {"known_error": "We have no test on magnets or on bands as narrow as its electrons' and holes', whose masses depend strongly on the functional and the U, and whose real carriers often hop as small polarons."}}, "run_times": {"this_property": ["r²SCAN+U single point with band energies, 6 runs (26 atoms, 96 k-points, spin-polarised): from 35 s (bands at 1 k-point) to 3.6 min (bands at 320 k-points) on 16 vCPUs (AMD EPYC), summing to 13 min.", "BoltzTraP2, band interpolation and Boltzmann transport (26 atoms, 17 bands, 393 irreducible k-points): 8 s on 4 vCPUs (AMD EPYC).", "Together these used 3.4 vCPU-hours."]}}